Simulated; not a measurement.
{"formula": "C16H8Cl2N6NiO4", "space_group": "P-1", "property": "one free layer's structure and bands, and the energy to peel it off the crystal", "method": {"name": "r²SCAN+rVV10, with HSE06 for the gap that is marked so", "program": "dft", "known_error": "Layers with moments or a Hubbard U are all but untested against measurement, and in our tests of r²SCAN+rVV10 on others its exfoliation energies lay within the wide scatter of measurements for three crystals and 35% under the one measurement for a fourth, the gaps of 11 monolayers were on average a fifth narrower than tunnelling spectra give on a substrate (which itself narrows them), and the ionisation energies of three dichalcogenides were within 0.15 eV of the usual values on a substrate, so that with the narrow gaps their affinities came out 0.4 to 0.6 eV too large, while wide-gap BN's ionisation energy was 1.5 eV too small. Those tests were all without HSE06."}, "notes": ["The layer's values leave out spin–orbit coupling.", "The free layer keeps the order of spins that it has within the crystal, and no other was tried.", "The shortest contact between the crystal's layers is O–H.", "The layer was relaxed with about 14 Å of vacuum between its images, keeping its symmetry, and wasn't tested for distortions or unstable vibrations. Its cell is converged to about 0.3% by its stress, with any steps made between relaxations in fixed cells.", "The space group and the ground state are the bulk crystal's, as are the sizes of the errors in the later notes, though their warnings about the method hold for the layer too.", "The remaining notes are on the crystal's structure and ground state.", "Without a U, the gap in r²SCAN+rVV10 of a compound with moments on an open d shell can be several times too narrow.", "r²SCAN+rVV10 can choose the wrong magnetic order, or give one to a crystal that really has none."], "caution": "Some of these results are doubtful; see the notes after them.", "values": {"exfoliation_energy_meV_per_Å2": 20.4, "exfoliation_energy_meV_per_atom": 33, "layer_band_gap_eV": 0.8, "layer_gap_is_direct": true, "layer_valence_top_at": "Γ", "layer_conduction_bottom_at": "Γ", "layer_band_gap_hse06_eV": 1.82, "layer_ionisation_energy_eV": 5.69, "layer_electron_affinity_eV": 4.89, "layer_magnetic_order": "ferromagnetic", "layer_net_moment_μB_per_formula_unit": 2.0, "layer_thickness_between_outermost_nuclei_Å": 5.83, "layer_strain_when_freed_percent": {"least": 0.0, "greatest": 1.8}, "layer_spacing_in_the_crystal_Å": 6.15, "shortest_contact_between_layers_Å": 2.25}, "structure": {"free_layer": {"layer_group_in_its_standard_setting": "p-1", "cell": {"a": 3.533, "b": 17.477, "gamma": 92.92}, "columns": ["element", "x", "y", "height_Å", "moment_within_its_sphere_μB"], "atoms": [["Ni", 0.0, 0.0, 0.0, 1.59], ["C", 0.0266, 0.7922, -1.99, 0.0], ["C", 0.8133, 0.6253, -1.488, 0.0], ["C", 0.6423, 0.4797, -1.302, 0.0], ["C", 0.6529, 0.5545, -0.838, 0.0], ["C", 0.8642, 0.7619, -0.827, 0.0], ["C", 0.4326, 0.3416, -0.584, 0.0], ["C", 0.4853, 0.4259, -0.415, 0.0], ["C", 0.1629, 0.1759, -0.059, 0.0], ["C", 0.8371, 0.824, 0.059, 0.0], ["C", 0.5147, 0.5741, 0.415, 0.0], ["C", 0.5674, 0.6584, 0.584, 0.0], ["C", 0.1358, 0.2381, 0.827, 0.0], ["C", 0.3471, 0.4455, 0.838, 0.0], ["C", 0.3577, 0.5203, 1.302, 0.0], ["C", 0.1867, 0.3747, 1.488, 0.0], ["C", 0.9734, 0.2078, 1.99, 0.0], ["O", 0.978, 0.6317, -2.543, 0.0], ["O", 0.5285, 0.3029, -1.507, 0.0], ["O", 0.4715, 0.6971, 1.507, 0.0], ["O", 0.022, 0.3683, 2.543, 0.0], ["N", 0.084, 0.8675, -1.761, 0.0], ["N", 0.7513, 0.6854, -0.592, 0.0], ["N", 0.9734, 0.8876, -0.535, 0.03], ["N", 0.0267, 0.1124, 0.535, 0.03], ["N", 0.2487, 0.3146, 0.592, 0.0], ["N", 0.916, 0.1325, 1.761, 0.0], ["H", 0.1029, 0.7657, -2.914, 0.0], ["H", 0.2231, 0.9093, -2.307, 0.0], ["H", 0.7478, 0.4645, -2.278, 0.0], ["H", 0.2743, 0.1742, -1.058, 0.0], ["H", 0.7257, 0.8258, 1.058, 0.0], ["H", 0.2522, 0.5355, 2.278, 0.0], ["H", 0.7769, 0.0906, 2.307, 0.0], ["H", 0.8971, 0.2343, 2.914, 0.0], ["Cl", 0.5028, 0.0241, -1.627, 0.12], ["Cl", 0.4972, 0.9759, 1.627, 0.12]], "relaxed_in": "r²SCAN+rVV10"}, "bulk_crystal": {"cell": {"a": 3.531, "b": 6.153, "c": 17.35, "alpha": 90.42, "beta": 98.35, "gamma": 91.9}, "sites": [["Ni", "1a", 0, 0, 0], ["C", "2i", -0.016, 0.0361, 0.8266], ["C", "2i", 0.0622, 0.9474, 0.5765], ["C", "2i", 0.0952, 0.9365, 0.6625], ["C", "2i", 0.093, 0.8543, 0.4471], ["C", "2i", 0.0944, 0.8213, 0.236], ["C", "2i", 0.1607, 0.7937, 0.5246], ["C", "2i", 0.1775, 0.7363, 0.3771], ["C", "2i", 0.212, 0.6306, 0.2045], ["O", "2i", 0.2288, 0.7955, 0.705], ["O", "2i", 0.331, 0.5642, 0.3737], ["N", "2i", 0.0586, 0.8688, 0.3134], ["N", "2i", 0.0784, 0.8669, 0.1082], ["N", "2i", 0.1968, 0.6673, 0.1278], ["H", "2i", 0.0871, 0.874, 0.8277], ["H", "2i", 0.2857, 0.6414, 0.5441], ["H", "2i", 0.2742, 0.5659, 0.0865], ["H", "2i", 0.3054, 0.4796, 0.2307], ["Cl", "2i", 0.5423, 0.2475, 0.0401]], "relaxed_in": "r²SCAN+rVV10", "starting_structure": "a measured one from the Crystallography Open Database"}}, "ground_state": {"method": "r²SCAN+rVV10", "program": "dft", "energy_above_hull_meV_per_atom": 230, "magnetic_order": "ferromagnetic", "kind_of_order_is_decided_in_this_method": false}, "notes_on_the_results": {"notes": ["Where the edges lie is less sure than the gap, since other valleys may come close.", "In HSE06, by the DFT code, at the same positions and without spin–orbit coupling, the layer's gap is 1.82 eV. The crystal's gap in HSE06 is 1.80 eV.", "The remaining notes are on the crystal's structure and ground state.", "The crystal's relaxation moved far from the starting structure.", "The magnetic order is undecided, since the lowest states are too close to rank with confidence."]}, "run_times": {"this_property": ["r²SCAN+rVV10 single point, 13 runs (37 atoms, spin-polarised): from 23 s (18 k-points, cell with vacuum) to 43 s (108 k-points) on 16 vCPUs (AMD EPYC), summing to 7.2 min.", "r²SCAN+rVV10 relaxation in a fixed cell, 11 runs (37 atoms, spin-polarised): from 37 s (18 k-points, cell with vacuum, 6 steps) to 96 s (108 k-points, 8 steps) on 16 vCPUs (AMD EPYC), summing to 11 min.", "r²SCAN+rVV10 single point with band energies, 2 runs (37 atoms, 18 k-points, spin-polarised, cell with vacuum): 36 s (bands at 14 k-points) and 66 s (bands at 52 k-points) on 16 vCPUs (AMD EPYC).", "HSE06 single point with band energies (37 atoms, 5 k-points, bands at 4 k-points, spin-polarised, cell with vacuum): 66 s on 32 vCPUs (AMD EPYC).", "HSE06 single point with band energies (37 atoms, 18 k-points, bands at 3 k-points, spin-polarised): 43 s on 16 vCPUs (AMD EPYC).", "Together these used 6.0 vCPU-hours."]}}